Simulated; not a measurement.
{"formula": "Cu3AlTe4", "space_group": "P-43m", "property": "band gap", "method": {"name": "HSE06, without phonons or spin–orbit coupling", "program": "dft", "known_error": "In our tests HSE06 closed several narrow gaps, of up to 0.3 eV, and an optical one of 0.75 eV. A zero can also be false where the real crystal has a lower symmetry."}, "notes": ["The calculation keeps the crystal's symmetry, so it could miss a gap that needs orbitals or charges to order, or atoms to pair."], "values": {"band_gap_eV": 0.0, "band_gap_with_spin_orbit_eV": null}, "structure": {"cell": {"a": 5.829}, "sites": [["Cu", "3c", 0, 0.5, 0.5], ["Al", "1b", 0.5, 0.5, 0.5], ["Te", "4e", 0.2345, 0.2345, 0.2345]], "relaxed_in": "r²SCAN", "starting_structure": "a calculated one from the Alexandria database"}, "ground_state": {"method": "r²SCAN", "program": "dft", "energy_above_hull_meV_per_atom": 56, "band_gap_eV": 0.0, "band_gap_with_spin_orbit_eV": 0.0, "magnetic_order": "none"}, "notes_on_the_results": {"notes": ["HSE06 with spin–orbit coupling wasn't run, since so plain a metal would have no gap with it either.", "The remaining notes are on the crystal's structure and ground state.", "Another structure of this formula, one built by analogy with a form of Cu₃AlSe₄, in space group I-42m, lies 44 meV per atom below the crystal."]}, "run_times": {"this_property": ["HSE06 single point with band energies (8 atoms, 5×5×5 k-mesh, bands at 4 k-points): 25 s on 16 vCPUs (AMD EPYC).", "HSE06 single point (8 atoms, 5×5×5 k-mesh): 17 s on 16 vCPUs (AMD EPYC).", "Together these used 11 vCPU-minutes."]}}